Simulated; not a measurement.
{"formula": "KHgCdF6", "space_group": "P312", "property": "relaxed structure and formation energy", "method": {"name": "r²SCAN", "program": "dft", "known_error": "On oxides and halides in our tests, it missed measured formation enthalpies by 0.07 eV per atom and volumes by 1% on average. Its competing phases and elements may have used any of our builds. Put on one zero, their energies agreed within 0.13 meV per atom in nine of ten, but about one magnetic run in fifty ended in another state."}, "notes": ["A learned potential took the relaxation's first steps, and DFT finished it. No distortion of lower symmetry was looked for, except any that an order of spins or orbitals brings, so the crystal may be unstable against one.", "The values with spin–orbit coupling rest on a further run, with no atom moved and the spins started along c. All the others leave it out.", "The hull is built from a list of measured and predicted phases of these elements, in the same method. Most of those were relaxed by a learned potential and then loosely by DFT, which in a few left the potential's cell as it was.", "The states at the Fermi level are averaged over about 0.1 eV.", "The formation energy is relative to bcc K, solid Hg, hcp Cd and F₂ molecules.", "Our list of phases has no other structure of this formula, so none was compared.", "Without a U, r²SCAN can turn an insulating oxide or halide with moments into a metal.", "r²SCAN can give a metal moments that are too large, or that the real one lacks, and can choose the wrong order."], "caution": "Some of these results are doubtful; see the notes after them.", "structure": {"cell": {"a": 5.953, "c": 5.329}, "sites": [["K", "1a", 0, 0, 0], ["Hg", "1d", "1/3", "2/3", 0.5], ["Cd", "1f", "2/3", "1/3", 0.5], ["F", "6l", 0.0041, 0.3694, 0.7139]], "relaxed_in": "r²SCAN", "before_relaxation": {"source": "a calculated one from the Alexandria database", "space_group": "P312", "cell": {"a": 6.072, "c": 5.372}, "sites": [["K", "1a", 0, 0, 0], ["Hg", "1d", "1/3", "2/3", 0.5], ["Cd", "1f", "2/3", "1/3", 0.5], ["F", "6l", 0.0035, 0.3691, 0.7155]]}}, "values": {"formation_energy_eV_per_atom": -2.016, "energy_above_hull_meV_per_atom": 107, "cohesive_energy_eV_per_atom": 2.87, "band_gap_eV": 0.0, "states_at_fermi_level_per_eV_per_atom": 0.82, "unenhanced_sommerfeld_coefficient_mJ_per_K2_per_mol_of_atoms": 1.92, "density_g_per_cm3": 4.73, "volume_Å3_per_atom": 18.17, "magnetic_order": "ferromagnetic", "kind_of_order_is_decided_in_this_method": false, "net_moment_μB_per_formula_unit": 1.0, "formation_energy_with_spin_orbit_eV_per_atom": -2.019, "band_gap_with_spin_orbit_eV": 0.0, "states_at_fermi_level_with_spin_orbit_per_eV_per_atom": 0.79, "dimensions_of_bonding": 3, "is_polar": false, "nearest_neighbours_Å": {"Hg–F": 2.19, "Cd–F": 2.22, "K–F": 2.67}, "neighbours": {"K": "6 F at 2.67 Å [KF₆ octahedron]", "Hg": "6 F at 2.19 Å [HgF₆ octahedron, angles 79 to 95°]", "Cd": "6 F at 2.22 Å [CdF₆ octahedron, angles 77 to 96°]", "F": "1 Hg at 2.19 Å, 1 Cd at 2.22 Å (Hg–F–Cd 102°) and 1 K at 2.67 Å"}, "shortest_distances_of_other_pairs_Å": {"Hg–Cd": 3.44}, "lowest_mixture_of_other_formulas": [{"formula": "KHgF4", "space_group": "I4/mcm", "share_of_atoms": 0.667, "formation_energy_eV_per_atom": -1.938, "structure_is_by_analogy": true}, {"formula": "CdF2", "space_group": "Fm-3m", "share_of_atoms": 0.333, "formation_energy_eV_per_atom": -2.495, "structure_is_from": "the Materials Project"}], "energy_above_that_mixture_meV_per_atom": 107}, "notes_on_the_results": {"notes": ["Through its 6 F, Hg shares edges with 3 Cd. Through its 6 F, Cd shares edges with 3 Hg. That count leaves out K.", "The magnetic order is undecided, since the lowest states are too close to rank with confidence.", "The Hg ions lie on a symmetry axis and, by a rough count from the net moment, may have their d level partly filled. Uniform strains that split it led to no clearly lower state, but no run started from a Jahn–Teller distortion that alternates from ion to ion. So r²SCAN could have missed a gap that needs such a distortion, or an order of the orbitals or charges."]}, "run_times": {"relaxation_and_ground_state": ["The learned potential PET-MAD, first guess at the structure, which DFT may not use (9 atoms): 12 s on 4 vCPUs (Intel Xeon).", "r²SCAN single point, 8 runs: from 10 s (9 atoms, 150 k-points, light settings) to 23 s (9 atoms, 96 k-points, spin-polarised, light settings) on 4 vCPUs (Intel Xeon), summing to 2.4 min.", "r²SCAN single point, 5 runs (spin-polarised): from 10 s (18 atoms, 96 k-points, light settings) to 61 s (36 atoms, 48 k-points, light settings) on 16 vCPUs (Intel Xeon), summing to 2.4 min.", "r²SCAN relaxation (9 atoms, 7×7×7 k-mesh, spin-polarised, 4 steps): 18 s on 16 vCPUs (Intel Xeon).", "r²SCAN single point with band energies, 2 runs (9 atoms, 768 k-points, spin-polarised): 20 s (bands at 15 k-points) and 44 s (bands at 190 k-points) on 16 vCPUs (Intel Xeon).", "r²SCAN single point with density of states (9 atoms, 150 k-points, 1,200-point k-mesh for the density of states, spin-polarised): 8 s on 16 vCPUs (Intel Xeon).", "r²SCAN+SOC single point with density of states (9 atoms, 150 k-points, 1,200-point k-mesh for the density of states): 3.8 min on 16 vCPUs (Intel Xeon).", "Together these used 2.2 vCPU-hours."]}}